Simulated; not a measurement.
{"formula": "NpO2", "space_group": "Fm-3m", "property": "orbital make-up of the electronic states", "method": {"name": "r²SCAN+U (U = 1 eV on Np), with Löwdin's projections of the states", "program": "dft", "known_error": "We haven't tested it with a U on an f shell, and without a U another choice of orbitals often changes a share by 10 to 60% of itself, and typically moves a centre by 0.1 eV, or by 0.3 for an early metal's d and 0.7 for a metal's p."}, "notes": ["The DFT code projects the states on free atoms' orbitals, made orthogonal by Löwdin's method, and our own script averages over energy, so counts and shares are approximate.", "A shell's centre is the mean energy of the middle 80% of its filled states, over all its element's atoms, and its marks are the means around their 10% and 90% points. Its count includes its share of the bonds, so a formally empty shell has one too.", "What a shell has below the lowest energy that is counted, as in the 2s bands of N, O and F, is left out, so its count can be short.", "Energies are from the valence-band top, and states are counted down to −12 eV. A shell may have gaps between its marks, so its centre is a mean and needn't be a level. Weight in a distant band can pull a mark far out, and the centre too.", "The U lowers the filled states of the shell that it acts on and raises the empty ones, so these figures depend on its size.", "In reality the 5f states of Np are much changed by spin–orbit coupling and by correlation, which are left out, so their figures are only a rough guide.", "The shares of the highest filled and the lowest empty state are means over any states that are degenerate with them. Those within 0.3 eV can differ, since a flatter band nearby can outweigh that state.", "The rest of the states lies in shells that aren't named, such as most elements' outer s, or in no orbital, as between the atoms. Most metals' empty p shells aren't projected on, so their neighbours' counts and shares take in part of that weight.", "The d shell of Np is wide enough to take in part of the neighbours' states, so its weight in the filled states can be too high.", "The remaining notes are on the crystal's structure and ground state.", "The ground state's moments on neptunium are the spins alone, without the orbital moments that spin–orbit coupling brings. The real moments on neptunium, and their order, may be quite different, or they may vanish.", "r²SCAN+U can choose the wrong magnetic order, or give one to a crystal that really has none."], "caution": "The crystal's structure or ground state is in some doubt; see the notes after the results.", "structure": {"cell": {"a": 5.439}, "sites": [["Np", "4a", 0, 0, 0], ["O", "8c", 0.25, 0.25, 0.25]], "relaxed_in": "r²SCAN+U (U = 1 eV on Np)", "starting_structure": "a measured one from the Crystallography Open Database"}, "values": {"filled_shells": {"Np 6d": {"electrons_per_atom": 1.3, "centre_eV": -4.22, "lower_mark_eV": -5.2, "upper_mark_eV": -2.6}, "Np 5f": {"electrons_per_atom": 3.7, "centre_eV": -0.97, "lower_mark_eV": -3.3, "upper_mark_eV": -0.2}, "O 2p": {"electrons_per_atom": 4.7, "centre_eV": -3.27, "lower_mark_eV": -4.9, "upper_mark_eV": -1.8}}, "shares_within_0.3_eV_of_the_valence_band_top_percent": {"Np 5f": 81, "O 2p": 17, "Np 6d": 1, "the rest": 1}, "shares_within_0.3_eV_of_the_conduction_band_bottom_percent": {"Np 5f": 93, "Np 6d": 5, "O 2p": 2}, "shares_of_the_highest_filled_state_percent": {"Np 5f": 76, "O 2p": 22, "the rest": 2}, "shares_of_the_lowest_empty_state_percent": {"Np 5f": 98, "the rest": 1}, "other_spins_edge_below_the_valence_band_top_eV": 1.59, "other_spins_edge_above_the_conduction_band_bottom_eV": 0.88, "top_and_bottom_have_opposite_spins": false}, "ground_state": {"method": "r²SCAN+U", "program": "dft", "energy_above_hull_meV_per_atom": 0, "magnetic_order": "ferromagnetic"}, "notes_on_the_results": {"notes": ["The remaining notes are on the crystal's structure and ground state.", "The electrons with a U may settle in several states, and this is the lowest that a search found in this cell."]}, "run_times": {"this_property": ["r²SCAN+U single point with density of states (3 atoms, 8×8×8 k-mesh, 18×18×18 k-mesh for the density of states, spin-polarised): 14 s on 4 vCPUs (Intel Xeon)."]}}